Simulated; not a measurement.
{"formula": "Ba2In2O5", "space_group": "Ima2", "property": "pair of antisites", "of": {"defect": "Ba and In on each other's sites", "charge": 0}, "method": {"name": "r²SCAN supercell, relaxed in a fixed cell", "program": "dft", "known_error": "It wasn't checked against measurement; in seven tests a larger cell changed it by up to 0.34 eV, and may change it by more where the two atoms aren't neighbours or leave their sites."}, "notes": ["Two nearby atoms of unlike elements, from among Ba and In, were exchanged in a supercell of 90 atoms that repeats every 12.6 Å, and all atoms were relaxed in the fixed cell.", "Only the neutral defect was calculated, though in a crystal with a gap a charged one may cost less.", "An element's sites are numbered in the order in which the structure lists them.", "The remaining notes are on the crystal's structure and ground state.", "The gap of an oxide of Zn, Cd, In or tetravalent Sn in r²SCAN is often half the real one."], "caution": "The crystal's structure or ground state is in some doubt; see the notes after the results.", "structure": {"cell": {"a": 16.709, "b": 6.135, "c": 5.983}, "sites": [["Ba", "8c", 0.1089, 0.0152, 0], ["In", "4a", 0, 0, 0.4952], ["In", "4b", 0.25, 0.5632, 0.0263], ["O", "4b", 0.25, 0.6332, 0.3686], ["O", "8c", 0.008, 0.7459, 0.2488], ["O", "8c", 0.1371, 0.0537, 0.4741]], "relaxed_in": "r²SCAN", "starting_structure": "a calculated one from the Materials Project"}, "values": {"energy_to_exchange_two_nearby_atoms_eV": 2.17}, "ground_state": {"method": "r²SCAN", "program": "dft", "energy_above_hull_meV_per_atom": 1, "magnetic_order": "none"}, "notes_on_the_results": {"notes": ["The cheapest pair is Ba–In2 (3.72 Å), whose exchange takes 2.17 eV.", "The mean distance to the atoms that were nearest to each site goes from 2.78 to 2.54 Å with In on Ba's site and from 2.07 to 2.50 Å with Ba on In2's site. The distances that shorten by 0.4 Å or more, to under 3.6 Å, are 1 Ba–In from 4.15 to 3.58 Å, 2 In–O from 2.67 to 2.16 Å, 3 In–O from 2.85 to 2.20 Å, 1 In–In from 3.48 to 3.05 Å, 1 In–In from 3.96 to 3.46 Å, 1 In–O from 3.96 to 2.99 Å and 3 more, which may include new bonds. Besides, 1 In and 1 O move by 0.8 to 1.1 Å.", "The crystal's gap in r²SCAN is 1.40 eV, and the swap leaves no level deep in it, and no free electrons or holes.", "A learned potential (PET-OMat) gave DFT its first guesses. It also pushed the atoms around this pair to look for other minima, and the lowest that it reached in that way led DFT to the form that counts. Also relaxed: Ba–In2 (3.72 Å) from its first guess, 0.07 eV higher; Ba–In2 (4.11 Å), 0.20 eV higher; Ba–In2 (3.96 Å), 0.29 eV higher; Ba–In2 (3.64 Å) from its first guess, 0.42 eV higher; Ba–In2 (3.64 Å) from a pushed guess, 0.52 eV higher; Ba–In1 (3.65 Å), 0.81 eV higher; Ba–In1 (3.48 Å), 0.97 eV higher; Ba–In1 (3.53 Å), 1.11 eV higher.", "The remaining notes are on the crystal's structure and ground state.", "Learned potentials relaxed some other structures of this formula and put them higher, and DFT didn't calculate them, so one may still be lower."]}, "run_times": {"this_property": ["The learned potential PET-OMat, relaxations of a supercell with an antisite pair (90 atoms, 7 defect positions): 73 s on 16 vCPUs (AMD EPYC).", "r²SCAN relaxation in a fixed cell, 10 runs (90 atoms, 4 k-points): from 2.5 min (6 steps) to 12 min (16 steps) on 16 vCPUs, summing to 47 min.", "r²SCAN single point, 20 runs (90 atoms): from 78 s (16 k-points) to 5.1 min (4 k-points, spin-polarised) on 16 vCPUs, summing to 49 min.", "r²SCAN single point, 2 runs (18 atoms): 6 s (20 k-points) and 13 s (80 k-points) on 4 vCPUs (AMD EPYC).", "Together these used 26 vCPU-hours.", "Its runs, timed or not, include those on the perfect crystal."]}}